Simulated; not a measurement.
{"material": "amorphous La₂Hf₂O₇", "defect": "interstitial Cu", "method": "These results are calculated by density functional theory, in the hybrid HSE06 unless a key names another functional. The film is modelled by 6 periodic cells, with no surface, which were chosen from 8 for a low energy and a wide gap. First the learned potential PET-MAD-S 1.6 quenched them from the melt at about 80 K/ps, with springs to keep hot anions from pairing. r²SCAN then aged each by keeping whichever of over 100 local disturbances lowered it, and r²SCAN+rVV10 relaxed it to zero stress. Plain r²SCAN then relaxed its atoms once more. Each site is a random hollow of a cell. The film only relaxes about the defect, and isn't melted or annealed with it, so an impurity that was there during growth may be bonded otherwise. The search can move the defect by a bond or more, and to another place at each charge. Our plane-wave PAW DFT code relaxed each charge at fixed volume and spin, first in r²SCAN (500 eV) from distorted starts and from the neighbouring charges' structures, and then in HSE06 (450 eV) from the best of those, at Γ. Spin–orbit coupling and zero-point motion are left out. Charged cells have Kumagai and Oba's correction, and vertical levels that of Gake et al., both in our own code, with the film's dielectric constants from perturbation theory in r²SCAN, at Γ in one to three of its cells.", "known_error": "In our tests, mostly on vacancies, H and main-group guests in oxides and nitrides, a site's thermodynamic level in HSE06 moved by 0.05 eV in VASP at the same structures (root mean square), by 0.2 in a cell four times as large, and by 0.2 with 60% more starts, which moved a mean of six sites by 0.1. Most hardly moved, and a few by 1 eV or more. Those starts moved HSE06's vertical levels by 0.4 eV, and formation energies in both HSE06 and r²SCAN by 0.2, apart from two sites in Si₃N₄. Where we compared them, HSE06's gaps of such cells lay from about 1.5 eV under measured ones (SiO₂ and AlN) to about 1 over (Nb₂O₅), so whether a level near an edge is in a real film's gap isn't settled.", "check_against_measurements": "In HSE06, eleven vertical levels in amorphous oxides were 0.9 eV from measured absorption, photoemission and detrapping energies (root mean square), which misses our bar of 0.6, though an absorption also has the attraction that these leave out. The error in a change was 1.2 eV, against 2.1 for predicting none. HSE06's thermodynamic levels in two silicate glasses failed against redox potentials in melts: under 80% of pairs were in order, and changes were worse than predicting none. A melt compensates each charge and these cells don't, and the errors follow the defect's charge, by about 1 eV for each unit.", "definitions": "A level is the Fermi level at which two relaxed charges are equal in energy, whatever barrier lies between them. A vertical level keeps the atoms of its first charge, and has no attraction between electron and hole. Each method's edges are its own highest filled and lowest empty levels of the same cell with nothing added. They can be tail states, and they and the film's own traps can lie on the miscoordinated atoms that a fast quench leaves. U is the level at which a charge gains an electron less that at which it loses one. It is given only at sites where every carrier is on or beside the defect, and the spin on the Cu changes in both steps with no bond between anions made or broken, so its mean needn't be the difference of the mean levels. A carrier counts as spread if under about half of it lies in a sphere of 15 atoms' volume. So small a cell can't hold a shallow, hydrogen-like state. A state with no unpaired electron is spin-restricted. Each method has its own state of each charge, which is the lowest that it found, except that one with a spread carrier has to be 0.7 eV lower to count, and one with a carrier trapped elsewhere 0.5 eV. Charges that weren't tried can be lower, as the film itself can trap further carriers. A bond is any contact within 0.45 Å of the covalent radii's sum that no third atom bridges at over 80°. Formation energies have the Fermi level at the method's own valence edge, and exchange atoms with fcc Cu. They leave out what the glass itself gained, where undoing the defect shows a gain. If the Cu held all the change, its formal valence would be the charge. An atom's spin or share is that in its Voronoi cell.", "charges_tried": ["+3", "+2", "+1", "0", "−1"], "site": "6 of 6", "place_angstrom": [5.88, 4.45, 5.67], "the_host_cells_atoms_by_number_of_bonds_in_r2scan": {"Hf": {"5": 4, "6": 14, "7": 2}, "La": {"6": 4, "7": 9, "8": 5, "9": 2}, "O": {"2": 1, "3": 21, "4": 42, "5": 6}}, "structure_before_relaxing_made_from_the_r2scan_host": {"lattice_angstrom": [[11.973, 0.012, -0.016], [0.012, 11.508, 0.212], [-0.016, 0.212, 11.864]], "positions_angstrom": {"Hf1": [10.9, 8.78, 0.99], "Hf2": [3.92, 0.86, 1.84], "Hf3": [9.45, 5.46, 1.8], "Hf4": [9.27, 10.2, 3.89], "Hf5": [8.65, 1.18, 5.83], "Hf6": [4.25, 6.59, 11.87], "Hf7": [7.17, 8.14, 1.82], "Hf8": [6.09, 4.37, 1.38], "Hf9": [9.15, 7.22, 5.05], "Hf10": [11.03, 8.84, 9.64], "Hf11": [0.16, 7.12, 3.67], "Hf12": [0.61, 10.91, 2.6], "Hf13": [4.72, 2.57, 11.09], "Hf14": [8.32, 10.14, 11.08], "Hf15": [2.32, 0.95, 8.49], "Hf16": [7.51, 0.7, 1.78], "Hf17": [5.43, 7.11, 8.13], "Hf18": [0.5, 5.85, 0.44], "Hf19": [10.63, 4.83, 9.7], "Hf20": [2.55, 6.43, 5.72], "La21": [7.87, 6.75, 10.68], "La22": [3.52, 3.91, 7.59], "La23": [8.17, 9.4, 7.57], "La24": [10.73, 2.1, 3.0], "La25": [4.81, 10.02, 10.86], "La26": [6.11, 0.85, 8.06], "La27": [2.03, 1.14, 5.18], "La28": [2.38, 4.13, 2.82], "La29": [5.77, 9.95, 4.69], "La30": [3.11, 8.36, 2.64], "La31": [7.88, 4.62, 7.47], "La32": [3.19, 9.53, 7.08], "La33": [0.95, 2.59, 11.42], "La34": [10.92, 1.36, 8.3], "La35": [1.48, 6.65, 9.14], "La36": [11.65, 9.63, 6.37], "La37": [8.36, 2.73, 11.12], "La38": [5.54, 2.18, 4.71], "La39": [11.76, 4.17, 5.85], "La40": [5.72, 6.07, 4.36], "O41": [1.28, 5.56, 4.44], "O42": [7.33, 2.75, 6.08], "O43": [3.36, 7.13, 7.6], "O44": [3.71, 10.76, 5.29], "O45": [0.57, 4.78, 10.4], "O46": [0.65, 4.05, 1.26], "O47": [6.18, 4.0, 3.33], "O48": [9.81, 8.0, 6.74], "O49": [10.39, 4.13, 7.82], "O50": [10.37, 5.54, 11.78], "O51": [1.6, 6.52, 2.13], "O52": [5.59, 8.24, 2.98], "O53": [10.62, 2.73, 10.26], "O54": [3.95, 7.62, 4.88], "O55": [0.37, 1.1, 1.44], "O56": [0.27, 11.3, 4.45], "O57": [4.21, 1.91, 6.73], "O58": [7.97, 4.56, 0.73], "O59": [7.68, 6.02, 5.65], "O60": [5.67, 0.47, 2.84], "O61": [3.89, 11.07, 8.88], "O62": [7.95, 8.91, 4.85], "O63": [5.5, 5.18, 7.59], "O64": [4.57, 0.56, 11.78], "O65": [6.98, 10.54, 9.57], "O66": [6.76, 0.09, 5.89], "O67": [8.96, 8.67, 9.75], "O68": [10.04, 4.19, 3.05], "O69": [8.24, 6.74, 2.93], "O70": [0.88, 0.83, 9.75], "O71": [9.0, 8.17, 0.66], "O72": [8.63, 1.03, 7.84], "O73": [10.56, 8.61, 4.11], "O74": [3.9, 8.3, 0.52], "O75": [3.51, 2.04, 3.46], "O76": [5.0, 4.6, 11.41], "O77": [1.57, 5.28, 7.17], "O78": [6.25, 2.41, 9.78], "O79": [0.03, 8.04, 11.41], "O80": [7.87, 0.39, 11.73], "O81": [1.45, 2.37, 7.29], "O82": [3.27, 2.47, 9.64], "O83": [7.38, 6.99, 8.41], "O84": [0.79, 8.71, 8.48], "O85": [0.81, 2.84, 4.17], "O86": [2.38, 6.3, 11.37], "O87": [0.66, 8.92, 2.25], "O88": [4.34, 5.53, 1.93], "O89": [7.73, 10.12, 2.48], "O90": [8.55, 4.74, 9.77], "O91": [3.21, 2.45, 0.76], "O92": [10.98, 6.78, 9.23], "O93": [10.46, 10.18, 11.24], "O94": [8.55, 0.73, 3.67], "O95": [9.59, 10.79, 5.82], "O96": [1.53, 11.2, 7.26], "O97": [5.04, 7.38, 10.07], "O98": [10.53, 10.5, 2.21], "O99": [6.37, 6.52, 0.77], "O100": [2.69, 10.86, 2.4], "O101": [8.95, 1.99, 1.43], "O102": [11.03, 6.82, 1.89], "O103": [10.78, 6.1, 4.76], "O104": [10.59, 10.38, 8.38], "O105": [6.18, 2.34, 0.9], "O106": [5.63, 8.85, 7.11], "O107": [10.41, 2.08, 5.74], "O108": [6.72, 9.26, 11.9], "O109": [1.3, 8.08, 5.16], "O110": [3.8, 4.85, 5.26], "Cu111": [5.88, 4.45, 5.67]}}, "gap_in_hse06_ev": 5.37, "gap_in_r2scan_ev": 4.3, "levels": [{"charges": "+3/+2", "above_valence_edge_in_hse06_ev": 0.34, "below_conduction_edge_in_hse06_ev": 5.02, "above_valence_edge_in_r2scan_ev": 0.04}, {"charges": "+2/+1", "above_valence_edge_in_hse06_ev": 1.62, "below_conduction_edge_in_hse06_ev": 3.74, "above_valence_edge_in_r2scan_ev": 0.87}, {"charges": "+1/0", "above_valence_edge_in_hse06_ev": 4.3, "below_conduction_edge_in_hse06_ev": 1.07, "above_valence_edge_in_r2scan_ev": 3.53}, {"charges": "0/−1", "above_valence_edge_in_hse06_ev": 3.81, "below_conduction_edge_in_hse06_ev": 1.56, "above_valence_edge_in_r2scan_ev": 2.79}, {"charges": "+1/−1", "above_valence_edge_in_hse06_ev": 4.05, "below_conduction_edge_in_hse06_ev": 1.31, "above_valence_edge_in_r2scan_ev": 3.16}], "vertical_levels": [{"from_charge": "+3", "to_charge": "+2", "above_valence_edge_in_hse06_ev": 1.71, "below_conduction_edge_in_hse06_ev": 3.66}, {"from_charge": "+2", "to_charge": "+1", "above_valence_edge_in_hse06_ev": 3.21, "below_conduction_edge_in_hse06_ev": 2.16}, {"from_charge": "+1", "to_charge": "+2", "above_valence_edge_in_hse06_ev": 0.05, "below_conduction_edge_in_hse06_ev": 5.31}, {"from_charge": "0", "to_charge": "+1", "above_valence_edge_in_hse06_ev": 3.08, "below_conduction_edge_in_hse06_ev": 2.29}, {"from_charge": "0", "to_charge": "−1", "above_valence_edge_in_hse06_ev": 5.15, "below_conduction_edge_in_hse06_ev": 0.22}, {"from_charge": "−1", "to_charge": "0", "above_valence_edge_in_hse06_ev": 2.28, "below_conduction_edge_in_hse06_ev": 3.09}], "u_by_charge_in_hse06_ev": {"+2": 1.28, "+1": 2.68, "0": -0.49}, "states_in_hse06": [{"charge": "+3", "unpaired_electrons": 0, "carriers": "on or beside the defect", "lowest_of_the_charges_tried_at_fermi_levels": "below 0.34 eV", "formation_energy_in_r2scan_ev": -1.86, "correction_included_in_hse06_ev": 0.97, "bonds_of_the_added_Cu": "O at 1.76, O at 1.79, O at 1.84, O at 1.86, La at 3.44 Å", "other_minima": [{"uncorrected_energy_over_this_in_hse06_ev": -0.17, "unpaired_electrons": 2, "carriers": "some trapped elsewhere in the film"}], "unpaired_electrons_tried_in_either_method": [0, 2], "starts": {"HSE06": 2, "r²SCAN": 31}, "largest_force_ev_per_angstrom": 0.039, "relaxed_positions_of_atoms_that_moved_over_0.15_angstrom": {"Hf1": [10.78, 8.59, 1.09], "Hf2": [3.84, 0.7, 1.85], "Hf6": [4.2, 6.57, 11.46], "Hf7": [7.19, 8.13, 1.64], "Hf8": [5.95, 4.48, 1.4], "Hf10": [10.76, 8.77, 9.71], "Hf13": [4.66, 2.3, 11.19], "Hf14": [8.4, 10.49, 10.6], "Hf17": [5.07, 6.87, 7.97], "Hf20": [2.6, 6.74, 5.83], "La22": [3.29, 3.88, 7.64], "La23": [8.06, 9.55, 7.37], "La25": [5.04, 9.94, 10.66], "La26": [6.08, 1.15, 7.91], "La29": [5.88, 10.03, 4.38], "La30": [3.15, 8.16, 2.3], "La31": [8.26, 4.23, 7.28], "La32": [3.62, 9.82, 6.91], "La34": [10.8, 1.46, 8.36], "La35": [1.35, 6.83, 9.16], "La37": [8.4, 2.93, 11.23], "La38": [5.53, 2.18, 4.49], "La40": [5.95, 6.37, 4.51], "O41": [1.61, 5.62, 4.51], "O42": [7.35, 2.77, 5.69], "O43": [3.19, 7.66, 7.7], "O44": [4.01, 11.11, 5.15], "O47": [5.74, 4.31, 3.37], "O48": [9.86, 8.15, 6.77], "O49": [10.59, 4.02, 7.86], "O50": [10.35, 5.35, 11.83], "O54": [3.88, 7.83, 4.7], "O57": [4.33, 2.17, 6.49], "O59": [7.81, 6.08, 5.92], "O60": [5.68, 0.4, 2.7], "O61": [3.99, 11.17, 8.81], "O63": [4.0, 5.56, 9.38], "O64": [4.68, 0.41, 11.83], "O65": [6.89, 10.77, 9.24], "O66": [6.85, -0.01, 6.02], "O67": [8.68, 8.56, 9.57], "O69": [8.07, 6.72, 3.06], "O71": [9.01, 7.55, 0.79], "O72": [8.53, 1.63, 7.75], "O74": [4.02, 8.28, 0.21], "O76": [4.92, 4.44, 11.36], "O77": [1.6, 5.45, 7.22], "O78": [6.25, 2.82, 9.81], "O79": [-0.19, 7.95, 11.43], "O80": [7.84, 0.55, 11.52], "O82": [3.39, 2.29, 9.57], "O83": [6.13, 5.04, 8.11], "O84": [0.38, 8.91, 8.57], "O86": [2.23, 6.57, 11.34], "O88": [4.12, 5.53, 1.49], "O91": [3.16, 2.25, 0.66], "O93": [10.2, 9.94, 11.4], "O96": [1.69, 11.12, 7.18], "O97": [5.51, 7.53, 9.87], "O99": [6.26, 6.54, 0.62], "O100": [2.67, 10.67, 2.38], "O102": [11.08, 6.67, 1.97], "O103": [10.9, 6.1, 4.88], "O104": [9.89, 10.68, 8.93], "O106": [5.82, 8.43, 6.99], "O107": [10.35, 2.23, 5.59], "O108": [7.08, 9.35, 11.7], "O109": [1.19, 8.16, 5.24], "O110": [4.34, 5.67, 6.28], "Cu111": [5.47, 4.5, 9.66]}}, {"charge": "+2", "unpaired_electrons": 1, "carriers": "on or beside the defect", "lowest_of_the_charges_tried_at_fermi_levels": "above 0.34 eV and below 1.62 eV", "formation_energy_in_r2scan_ev": -1.82, "correction_included_in_hse06_ev": 0.51, "bonds_of_the_added_Cu": "O at 1.87, O at 1.89, O at 1.95, O at 1.98 Å", "atoms_with_most_spin": [{"atom": "Cu111", "spin": 0.66}, {"atom": "O63", "spin": 0.11, "from_the_added_atom_angstrom": 2.0, "bonds": "Cu at 1.98, Hf at 2.17, Hf at 2.32, La at 2.45, La at 2.81 Å"}], "other_minima": [{"uncorrected_energy_over_this_in_hse06_ev": 0.24, "unpaired_electrons": 1}], "unpaired_electrons_tried_in_either_method": [1], "starts": {"HSE06": 3, "r²SCAN": 25}, "largest_force_ev_per_angstrom": 0.021, "relaxed_positions_of_atoms_that_moved_over_0.15_angstrom": {"Hf1": [10.77, 8.59, 1.08], "Hf2": [3.83, 0.73, 1.86], "Hf5": [8.65, 1.23, 5.68], "Hf6": [4.17, 6.59, 11.43], "Hf7": [7.18, 8.12, 1.61], "Hf8": [5.92, 4.51, 1.38], "Hf10": [10.73, 8.74, 9.71], "Hf13": [4.64, 2.38, 11.19], "Hf14": [8.38, 10.47, 10.59], "Hf15": [2.21, 0.85, 8.54], "Hf17": [5.04, 6.94, 8.02], "Hf20": [2.6, 6.72, 5.84], "La21": [7.72, 6.75, 10.56], "La22": [3.22, 3.9, 7.76], "La23": [8.06, 9.56, 7.35], "La25": [5.0, 9.99, 10.72], "La26": [6.08, 1.14, 7.92], "La29": [5.89, 10.04, 4.37], "La30": [3.16, 8.11, 2.31], "La31": [8.24, 4.29, 7.32], "La32": [3.64, 9.86, 6.95], "La34": [10.78, 1.45, 8.37], "La35": [1.37, 6.83, 9.17], "La37": [8.36, 2.9, 11.21], "La38": [5.5, 2.18, 4.54], "La40": [5.94, 6.34, 4.5], "O41": [1.59, 5.6, 4.53], "O42": [7.31, 2.79, 5.75], "O43": [3.1, 7.72, 7.64], "O44": [4.0, 11.11, 5.16], "O47": [5.69, 4.29, 3.36], "O49": [10.56, 4.02, 7.86], "O50": [10.37, 5.33, 11.84], "O51": [1.53, 6.36, 2.15], "O54": [3.89, 7.69, 4.64], "O57": [4.29, 2.19, 6.56], "O59": [7.84, 6.04, 5.83], "O61": [3.97, 11.22, 8.86], "O63": [3.91, 5.63, 9.33], "O65": [6.88, 10.75, 9.24], "O66": [6.85, 0.0, 5.99], "O67": [8.65, 8.53, 9.56], "O69": [8.05, 6.72, 3.03], "O70": [0.74, 0.74, 9.74], "O71": [9.0, 7.55, 0.76], "O72": [8.53, 1.61, 7.75], "O74": [3.98, 8.3, 0.23], "O77": [1.58, 5.44, 7.23], "O78": [6.16, 2.72, 9.75], "O79": [-0.2, 7.94, 11.43], "O80": [7.83, 0.52, 11.53], "O82": [3.21, 2.32, 9.69], "O83": [6.5, 5.57, 8.35], "O84": [0.35, 8.9, 8.57], "O86": [2.2, 6.58, 11.37], "O88": [4.12, 5.63, 1.54], "O93": [10.18, 9.93, 11.39], "O96": [1.67, 11.13, 7.2], "O97": [5.36, 7.67, 9.91], "O99": [6.25, 6.56, 0.58], "O100": [2.69, 10.68, 2.38], "O102": [11.06, 6.68, 1.98], "O103": [10.9, 6.1, 4.87], "O104": [9.86, 10.65, 8.92], "O106": [5.77, 8.5, 6.98], "O107": [10.34, 2.25, 5.55], "O108": [7.05, 9.36, 11.69], "O110": [4.36, 5.66, 6.4], "Cu111": [5.56, 4.58, 9.63]}}, {"charge": "+1", "unpaired_electrons": 0, "carriers": "on or beside the defect", "lowest_of_the_charges_tried_at_fermi_levels": "above 1.62 eV and below 4.05 eV", "formation_energy_in_r2scan_ev": -0.95, "correction_included_in_hse06_ev": 0.2, "bonds_of_the_added_Cu": "O at 1.85, O at 1.85, O at 2.30, La at 3.19 Å", "other_minima": [{"uncorrected_energy_over_this_in_hse06_ev": 0.23, "unpaired_electrons": 0}], "unpaired_electrons_tried_in_either_method": [0, 2], "starts": {"HSE06": 3, "r²SCAN": 25}, "largest_force_ev_per_angstrom": 0.014, "relaxed_positions_of_atoms_that_moved_over_0.15_angstrom": {"Hf1": [10.77, 8.61, 1.09], "Hf3": [9.32, 5.56, 1.75], "Hf5": [8.67, 1.23, 5.68], "Hf6": [4.15, 6.55, 11.32], "Hf7": [7.17, 8.14, 1.6], "Hf8": [5.9, 4.56, 1.33], "Hf10": [10.71, 8.72, 9.72], "Hf14": [8.37, 10.47, 10.58], "Hf17": [5.0, 6.93, 8.06], "Hf20": [2.59, 6.71, 5.83], "La21": [7.64, 6.72, 10.53], "La22": [3.27, 3.95, 7.84], "La23": [8.04, 9.54, 7.35], "La24": [10.8, 2.26, 2.95], "La25": [4.99, 10.05, 10.75], "La26": [6.09, 1.15, 7.88], "La29": [5.9, 10.08, 4.36], "La30": [3.16, 8.08, 2.22], "La31": [8.3, 4.32, 7.25], "La32": [3.68, 9.89, 7.01], "La34": [10.78, 1.44, 8.4], "La35": [1.39, 6.84, 9.16], "La37": [8.36, 2.9, 11.24], "La38": [5.5, 2.27, 4.52], "La39": [11.92, 4.21, 5.87], "La40": [5.92, 6.38, 4.5], "O41": [1.54, 5.58, 4.54], "O42": [7.32, 2.79, 5.75], "O43": [3.04, 7.78, 7.57], "O44": [3.99, 11.08, 5.17], "O47": [5.65, 4.35, 3.35], "O49": [10.58, 4.01, 7.87], "O50": [10.36, 5.33, 11.83], "O51": [1.52, 6.35, 2.17], "O52": [5.63, 8.32, 2.85], "O54": [3.83, 7.54, 4.51], "O57": [4.3, 2.22, 6.53], "O58": [7.83, 4.65, 0.71], "O59": [7.85, 6.04, 5.8], "O61": [3.97, 11.27, 8.88], "O63": [3.69, 5.83, 9.31], "O65": [6.87, 10.74, 9.23], "O66": [6.88, -0.03, 5.99], "O67": [8.63, 8.52, 9.57], "O69": [8.04, 6.74, 3.03], "O70": [0.75, 0.76, 9.76], "O71": [9.0, 7.57, 0.77], "O72": [8.55, 1.61, 7.74], "O74": [3.96, 8.3, 0.15], "O76": [5.06, 4.56, 11.28], "O77": [1.58, 5.43, 7.23], "O79": [-0.22, 7.93, 11.43], "O80": [7.85, 0.51, 11.56], "O82": [3.18, 2.38, 9.73], "O83": [6.57, 5.72, 8.36], "O84": [0.32, 8.92, 8.57], "O86": [2.16, 6.6, 11.4], "O88": [4.08, 5.6, 1.46], "O92": [10.82, 6.72, 9.25], "O93": [10.18, 9.94, 11.39], "O96": [1.67, 11.15, 7.22], "O97": [5.37, 7.71, 9.9], "O99": [6.23, 6.6, 0.59], "O100": [2.71, 10.7, 2.35], "O102": [11.05, 6.69, 1.97], "O103": [10.89, 6.09, 4.87], "O104": [9.84, 10.65, 8.93], "O106": [5.73, 8.49, 6.95], "O107": [10.33, 2.27, 5.53], "O108": [7.03, 9.38, 11.7], "O110": [4.36, 5.66, 6.42], "Cu111": [6.12, 4.18, 9.27]}}, {"charge": "0", "unpaired_electrons": 1, "carriers": "on or beside the defect", "formation_energy_in_r2scan_ev": 2.58, "bonds_of_the_added_Cu": "O at 2.01, O at 2.07, O at 2.28, La at 3.03 Å", "atoms_with_most_spin": [{"atom": "Cu111", "spin": 0.38}, {"atom": "O78", "spin": 0.1, "from_the_added_atom_angstrom": 2.1, "bonds": "Hf at 2.02, Cu at 2.07, La at 2.35, La at 2.46 Å"}], "other_minima": [{"uncorrected_energy_over_this_in_hse06_ev": 0.35, "unpaired_electrons": 1}], "unpaired_electrons_tried_in_either_method": [1], "starts": {"HSE06": 3, "r²SCAN": 23}, "largest_force_ev_per_angstrom": 0.012, "relaxed_positions_of_atoms_that_moved_over_0.15_angstrom": {"Hf1": [10.77, 8.6, 1.08], "Hf3": [9.32, 5.56, 1.75], "Hf5": [8.66, 1.24, 5.68], "Hf6": [4.14, 6.56, 11.3], "Hf7": [7.16, 8.14, 1.6], "Hf8": [5.89, 4.56, 1.32], "Hf10": [10.71, 8.72, 9.7], "Hf14": [8.37, 10.47, 10.59], "Hf17": [5.02, 6.93, 8.05], "Hf20": [2.58, 6.71, 5.82], "La21": [7.63, 6.71, 10.51], "La22": [3.29, 3.93, 7.79], "La23": [8.03, 9.56, 7.36], "La24": [10.79, 2.26, 2.96], "La25": [4.99, 10.07, 10.75], "La26": [6.07, 1.22, 7.92], "La29": [5.9, 10.09, 4.37], "La30": [3.14, 8.09, 2.21], "La31": [8.21, 4.33, 7.29], "La32": [3.69, 9.91, 7.03], "La34": [10.77, 1.46, 8.38], "La35": [1.39, 6.84, 9.14], "La37": [8.34, 2.89, 11.24], "La38": [5.5, 2.27, 4.52], "La40": [5.91, 6.38, 4.48], "O41": [1.52, 5.57, 4.54], "O42": [7.38, 2.82, 5.64], "O43": [3.03, 7.8, 7.54], "O44": [3.94, 10.99, 5.12], "O47": [5.62, 4.36, 3.34], "O49": [10.56, 4.0, 7.87], "O50": [10.36, 5.34, 11.83], "O51": [1.52, 6.36, 2.16], "O52": [5.62, 8.33, 2.85], "O54": [3.8, 7.44, 4.44], "O57": [4.2, 2.13, 6.46], "O58": [7.82, 4.66, 0.72], "O59": [7.84, 6.04, 5.79], "O61": [3.95, 11.28, 8.9], "O63": [3.7, 5.84, 9.29], "O65": [6.88, 10.77, 9.23], "O66": [6.85, 0.01, 5.98], "O67": [8.63, 8.53, 9.57], "O69": [8.03, 6.73, 3.02], "O70": [0.74, 0.76, 9.75], "O71": [9.0, 7.58, 0.78], "O72": [8.53, 1.63, 7.72], "O74": [3.95, 8.3, 0.14], "O76": [5.09, 4.56, 11.24], "O77": [1.58, 5.44, 7.21], "O78": [6.3, 2.29, 9.99], "O79": [-0.22, 7.93, 11.42], "O80": [7.91, 0.49, 11.61], "O83": [6.67, 5.88, 8.41], "O84": [0.31, 8.91, 8.56], "O86": [2.16, 6.6, 11.38], "O88": [4.06, 5.57, 1.42], "O92": [10.82, 6.71, 9.24], "O93": [10.19, 9.94, 11.37], "O96": [1.66, 11.15, 7.22], "O97": [5.33, 7.75, 9.89], "O99": [6.21, 6.61, 0.58], "O100": [2.68, 10.73, 2.31], "O102": [11.05, 6.69, 1.97], "O103": [10.88, 6.09, 4.88], "O104": [9.84, 10.66, 8.92], "O105": [6.1, 2.46, 1.0], "O106": [5.72, 8.51, 6.91], "O107": [10.37, 2.22, 5.54], "O108": [7.03, 9.39, 11.7], "O110": [4.37, 5.68, 6.41], "Cu111": [5.97, 4.16, 9.18]}}, {"charge": "−1", "unpaired_electrons": 0, "carriers": "on or beside the defect", "lowest_of_the_charges_tried_at_fermi_levels": "above 4.05 eV", "formation_energy_in_r2scan_ev": 5.37, "correction_included_in_hse06_ev": -0.08, "bonds_of_the_added_Cu": "O at 2.08, O at 2.17, Hf at 2.89, La at 3.12, La at 3.17, La at 3.29 Å", "other_minima": [{"uncorrected_energy_over_this_in_hse06_ev": 0.2, "unpaired_electrons": 0}], "unpaired_electrons_tried_in_either_method": [0], "starts": {"HSE06": 3, "r²SCAN": 19}, "largest_force_ev_per_angstrom": 0.04, "relaxed_positions_of_atoms_that_moved_over_0.15_angstrom": {"Hf6": [4.3, 6.65, 11.64], "Hf13": [4.65, 2.48, 11.23], "La21": [8.01, 6.75, 10.64], "La22": [3.58, 4.0, 7.47], "La30": [3.17, 8.18, 2.55], "La32": [3.21, 9.57, 7.23], "La40": [5.7, 6.04, 4.52], "O44": [3.73, 10.8, 5.45], "O59": [7.85, 5.91, 5.57], "O63": [5.53, 5.48, 6.87], "O76": [4.81, 4.5, 11.64], "O78": [6.2, 2.57, 9.85], "O91": [3.14, 2.32, 0.83], "O97": [4.64, 7.81, 9.91], "O99": [6.35, 6.54, 0.6], "O110": [3.63, 4.82, 5.17], "Cu111": [5.63, 4.67, 9.73]}}]}